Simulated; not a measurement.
{"formula": "MnNb4O12", "space_group": "P1", "property": "refractive index and optical absorption", "method": {"name": "r²SCAN+U by independent particles, moved to HSE06's gap, without excitons, local fields, phonons or spin–orbit coupling", "program": "dft", "known_error": "We have no test on magnets, and in our tests on 54 other crystals with direct gaps over 1.2 eV, it missed the refractive index measured below the gap by 3% on average."}, "notes": ["In a magnet one shift for all transitions is crude, and those within an ion's own shell, which colour many such crystals, are missing.", "The onsets share the error of HSE06's gap. In our tests on 44 magnetic insulators of 3d metals, HSE06 missed the measured gap, mostly an edge of absorption, by 0.7 eV on average, and was usually too wide.", "The remaining notes are on the crystal's structure and ground state.", "In our tests on oxides, the gap in r²SCAN with a U missed measured ones by 0.5 eV on average, and was about as often too wide as too narrow.", "r²SCAN+U can choose the wrong magnetic order, or give one to a crystal that really has none."], "values": {"refractive_index_at_long_wavelengths": 2.27, "electronic_permittivity": 5.16, "refractive_index_at_589_nm": 2.36, "refractive_index_at_589_nm_by_polarisation": {"at 14° from c": 2.34, "along b": 2.36, "at 12° from a": 2.39}, "birefringence_at_long_wavelengths": 0.043, "birefringence_at_589_nm": 0.05, "abbe_number": 19, "onset_of_direct_absorption_at_1_per_μm_eV": 3.68, "onset_above_band_gap_eV": 0.25, "onset_of_direct_absorption_at_10_per_μm_eV": 4.27, "direct_absorption_at_589_nm_per_μm": 0, "efficiency_of_an_ideal_solar_cell_0.5_μm_thick_by_direct_absorption_percent": 0.7}, "structure": {"cell": {"a": 5.067, "b": 5.544, "c": 7.592, "alpha": 83.86, "beta": 88.9, "gamma": 89.72}, "sites": [["Mn", "1a", 0.0003, -0.001, 0.0002], ["Nb", "1a", 0.0119, 0.6032, 0.7944], ["Nb", "1a", 0.4707, 0.1175, 0.2945], ["Nb", "1a", 0.5098, 0.1384, 0.7801], ["Nb", "1a", 0.9732, 0.6076, 0.3171], ["O", "1a", 0.1029, 0.6827, 0.0587], ["O", "1a", 0.1865, 0.9547, 0.7784], ["O", "1a", 0.1899, 0.3416, 0.3588], ["O", "1a", 0.2998, 0.8417, 0.3687], ["O", "1a", 0.3232, 0.138, 0.055], ["O", "1a", 0.3353, 0.4616, 0.7553], ["O", "1a", 0.6047, 0.1281, 0.5534], ["O", "1a", 0.6851, 0.4496, 0.2565], ["O", "1a", 0.7236, 0.8578, 0.8804], ["O", "1a", 0.8155, 0.9711, 0.2159], ["O", "1a", 0.8363, 0.3024, 0.8892], ["O", "1a", 0.8769, 0.6437, 0.5706]], "relaxed_in": "r²SCAN+U (U = 1.7 eV on Mn)", "starting_structure": "a calculated one from the Materials Project"}, "ground_state": {"method": "r²SCAN+U", "program": "dft", "energy_above_hull_meV_per_atom": 53, "magnetic_order": "antiferromagnetic"}, "notes_on_the_results": {"notes": ["Every transition is moved up by 1.10 eV, which makes the least direct gap 3.50 eV, as in HSE06. The band gap in HSE06 is 3.43 eV, and without phonons nothing is absorbed between the two. The calculated cell, of 34 atoms, is nearly 4 copies of a smaller one, whose bands it folds together, so the least direct gap here may be an indirect gap of that smaller cell.", "The transition across r²SCAN+U's least direct gap is forbidden or nearly so: its Kane energy 2|p|²/m is under 0.01 eV. The first transition at that point whose mean Kane energy is 1 eV or more lies 2.40 eV higher.", "Some polarisation reaches 1 per μm at 3.59 eV, and at 3.76 eV all of them do, a spread of 0.17 eV. The first polarisation lies at 34° from c and the last at 6° from c, 39° apart.", "Up to 10 eV, the mean ε₂, smoothed by 0.1 eV, has a peak of 8.2 at 6.1 eV."]}, "run_times": {"this_property": ["HSE06 single point with band energies (34 atoms, 3×3×3 k-mesh, bands at 10 k-points, spin-polarised): 2.1 min on 32 vCPUs (Intel Xeon).", "r²SCAN+U single point with independent-particle optics (34 atoms, 100 k-points, 284 bands, k·p interpolation between the k-points, spin-polarised): 5.9 min on 16 vCPUs (AMD EPYC).", "r²SCAN+U single point with independent-particle optics (34 atoms, 100 k-points, 1 k-point for the optics, 97 empty bands, spin-polarised): 2.3 min on 16 vCPUs (AMD EPYC).", "Together these used 3.3 vCPU-hours."]}}